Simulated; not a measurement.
{"formula": "YbAuIn", "space_group": "P-62m", "property": "surface energy and work function", "of": {"face": "(1 0 -1 0)", "terminations": ["In, with Au at 0.49 Å beneath it as cut", "YbAuIn, with In at 1.74 Å beneath it as cut"]}, "method": {"name": "r²SCAN on a slab", "program": "dft", "known_error": "In our r²SCAN tests, work functions were 0.2 eV too low on average and up to 0.7 (37 faces of 16 crystals), and five elements' mean surface energies within 21% of measurement; compounds' are untested."}, "notes": ["The surface stress is rough: in our test on one face of a metal, it went from 0.8 to 1.9 N/m with the mesh and the thickness.", "The slab's two sides differ, so its energy and stress are their means, and any pair of numbers is in the order of the terminations.", "The slab is bare and stoichiometric. A learned potential (PET-OMat) chose its cut and starting positions, from which r²SCAN relaxed it, with its middle held. A reconstruction may have been missed, and no other thickness was tried.", "The values leave out spin–orbit coupling.", "The remaining notes are on the crystal's structure and ground state.", "r²SCAN binds trivalent Yb too weakly, by about 0.6 eV for each Yb atom beyond its usual error, and divalent YbCl₂ by 0.4, in our tests against measurement. It also puts Yb's filled 4f levels too high, which narrows the gap of a compound of divalent Yb or closes it."], "caution": "The crystal's structure or ground state is in some doubt; see the notes after the results.", "values": {"mean_surface_energy_J_per_m2": 1.05, "work_function_eV": [4.11, 3.64], "mean_tensile_surface_stress_averaged_over_directions_N_per_m": 0.7, "outer_atoms_move_out_from_slab_middle_A": [{"In": 0.11}, {"Yb": -0.12, "Au": -0.17, "In": 0.23}]}, "structure": {"cell": {"a": 7.733, "c": 3.998}, "sites": [["Yb", "3f", 0.4061, 0, 0], ["Au", "1a", 0, 0, 0], ["Au", "2d", "1/3", "2/3", 0.5], ["In", "3g", 0.7397, 0, 0.5]], "relaxed_in": "r²SCAN", "starting_structure": "a measured one from the Crystallography Open Database", "slab": {"atoms": 18, "thickness_A": 13.4, "surface_cell": {"a": 4.0, "b": 7.73, "gamma": 90.0}}}, "ground_state": {"method": "r²SCAN", "program": "dft", "energy_above_hull_meV_per_atom": 0, "magnetic_order": "none"}, "notes_on_the_results": {"notes": ["The cut breaks 12.9 Yb–In (3.40 Å), 9.7 Au–In (2.84 to 2.90 Å), 9.7 Yb–Au (3.08 to 3.14 Å) and 6.5 In–In (3.49 Å) bonds per nm², for the two new faces together.", "Another cut of this face gives 1.07 J/m².", "The remaining notes are on the crystal's structure and ground state.", "Learned potentials relaxed some other structures of this formula and put them higher, and DFT didn't calculate them, so one may still be lower.", "Spin–orbit coupling takes the ground state's density of states at the Fermi level from 0.95 to 1.69 per eV per atom. So large a change may come from a sharp peak, and is then unreliable."]}, "run_times": {"this_property": ["The learned potential PET-OMat, first guess at the structure, which DFT may not use (9 atoms): 6 s on 4 vCPUs (Intel Xeon).", "The learned potential PET-OMat, screening and relaxations of candidate slabs, 3 runs (at most 112 atoms): from 31 s (1 face) to 3.2 min (11 faces) on 16 vCPUs (Intel Xeon), summing to 4.5 min.", "r²SCAN relaxation in a fixed cell, 4 runs (cell with vacuum, 5 steps): from 42 s (27 atoms, 25 k-points) to 2.5 min (36 atoms, 30 k-points) on 16 vCPUs, summing to 5.8 min.", "r²SCAN single point, 5 runs: from 16 s (27 atoms, 49 k-points, cell with vacuum) to 3.2 min (36 atoms, 56 k-points, cell with vacuum) on 16 vCPUs, summing to 8.8 min.", "r²SCAN single point, 3 runs (9 atoms): from 56 s (833 k-points) to 4.2 min (1,176 k-points) on 4 vCPUs (Intel Xeon), summing to 8.7 min.", "Together these used 5.7 vCPU-hours.", "These runs were for 4 cuts of its faces together."]}}